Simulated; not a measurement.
{"formula": "C16H15FN4O", "space_group": "P-1", "property": "spin–orbit splittings at the band edges", "method": {"name": "r²SCAN with spin–orbit coupling", "program": "dft", "known_error": "In our tests on 11 semiconductors with no atom heavier than tellurium, r²SCAN's split-off energies were typically 5% under the measured ones (in Carrier and Wei, arXiv:cond-mat/0403409), while its gaps are usually too narrow, and its spin splittings have had only one test against measurement (Sakano et al., arXiv:1205.3005)."}, "notes": ["The bands, and so the gap, were made self-consistent with spin–orbit coupling, with no atom moved.", "The crystal has an inversion, which with time reversal keeps every level twofold, so no band's spins are split.", "Coordinates of k are in the reciprocal axes of the conventional cell.", "The remaining notes are on the crystal's structure and ground state.", "In a crystal of molecules, the gap in r²SCAN+rVV10 was typically 35 to 45% narrower than by G₀W₀ in our tests."], "values": {"r²SCAN_gap_without_the_coupling_eV": 2.77, "r²SCAN_gap_with_the_coupling_eV": 2.77, "valence_top_at": "zone-boundary point k = (0.5, 0, 0)", "conduction_bottom_at": "zone-boundary point k = (0, 0.5, −0.5)", "valence_spin_splitting_meV": 0, "valence_spin_splitting_coefficient_α_eV_Å": 0, "conduction_spin_splitting_meV": 0, "conduction_spin_splitting_coefficient_α_eV_Å": 0}, "structure": {"cell": {"a": 8.125, "b": 8.979, "c": 9.356, "alpha": 92.74, "beta": 80.17, "gamma": 76.78}, "sites": [["C", "2i", 0.0219, 0.3081, 0.399], ["C", "2i", 0.0305, 0.4398, 0.7552], ["C", "2i", 0.0447, 0.7892, 0.9472], ["C", "2i", 0.058, 0.1722, 0.4669], ["C", "2i", 0.0561, 0.7502, 0.0887], ["C", "2i", 0.1546, 0.6184, 0.6105], ["C", "2i", 0.1505, 0.8745, 0.8759], ["C", "2i", 0.1563, 0.3732, 0.3359], ["C", "2i", 0.1761, 0.7981, 0.159], ["C", "2i", 0.2257, 0.0994, 0.4725], ["C", "2i", 0.266, 0.9218, 0.9492], ["C", "2i", 0.2807, 0.8858, 0.0894], ["C", "2i", 0.3264, 0.2993, 0.3449], ["C", "2i", 0.3498, 0.4081, 0.6995], ["C", "2i", 0.3598, 0.1644, 0.411], ["C", "2i", 0.4061, 0.4519, 0.8401], ["H", "2i", 0.0489, 0.8739, 0.4862], ["H", "2i", 0.0513, 0.2449, 0.1058], ["H", "2i", 0.1409, 0.9065, 0.767], ["H", "2i", 0.1698, 0.3258, 0.8951], ["H", "2i", 0.186, 0.769, 0.2686], ["H", "2i", 0.2535, -0.0074, 0.5231], ["H", "2i", 0.2932, 0.4444, 0.0571], ["H", "2i", 0.3578, 0.2849, 0.6883], ["H", "2i", 0.3685, 0.9301, 0.1448], ["H", "2i", 0.3628, 0.5762, 0.8664], ["H", "2i", 0.4305, 0.3499, 0.2996], ["H", "2i", 0.4251, 0.2823, 0.9816], ["H", "2i", 0.4335, 0.4356, 0.606], ["H", "2i", 0.492, 0.1092, 0.4154], ["H", "2i", 0.453, 0.5774, 0.1808], ["O", "2i", 0.2806, 0.6642, 0.5566], ["N", "2i", 0.0647, 0.325, 0.8428], ["N", "2i", 0.1274, 0.5002, 0.2604], ["N", "2i", 0.1729, 0.4891, 0.6897], ["N", "2i", 0.3356, 0.3744, 0.9626], ["F", "2i", 0.3643, 0.0112, 0.883]], "relaxed_in": "r²SCAN+rVV10", "starting_structure": "a measured one from the Crystallography Open Database"}, "ground_state": {"method": "r²SCAN+rVV10", "program": "dft", "energy_above_hull_meV_per_atom": 205, "magnetic_order": "none"}, "notes_on_the_results": {"notes": ["Without the coupling, neither edge is a threefold level that lies clear of the other bands, so no split-off energy is given.", "The remaining notes are on the crystal's structure and ground state.", "Its volume ends 7% smaller than in the measured structure from which it began. The calculation leaves out thermal and zero-point expansion."]}, "run_times": {"this_property": ["r²SCAN single point, 2 runs (74 atoms): 15 s (18 k-points) and 15 s (72 k-points) on 16 vCPUs.", "r²SCAN single point with band energies, 2 runs (74 atoms, 18 k-points): 11 s (bands at 38 k-points) and 48 s (bands at 77 k-points) on 16 vCPUs.", "r²SCAN+SOC single point with band energies (74 atoms, 18 k-points, with a search for the band edges over many further k-points): 63 s on 16 vCPUs (Intel Xeon).", "Together these used 41 vCPU-minutes."]}}